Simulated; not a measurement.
{"formula": "BaSc4Si5O17", "space_group": "P2_1/m", "property": "surface energy and band edges", "of": {"face": "(1 0 0)", "termination": "2 O, with Sc2O7 at 0.29 Å beneath it as cut"}, "method": {"name": "r²SCAN on a slab, with HSE06 for the band edges that are marked so", "program": "dft", "known_error": "In our tests on ten faces, ionisation energies were on average 0.4 eV off in HSE06 and 0.8 in r²SCAN, and up to 1.1 and 1.7 too low (MgO), and seven faces' affinities 0.3 and 0.4 eV off on average, and up to 0.9 and 1.2; the surface energy is untested."}, "notes": ["The band edges are the crystal's own, and leave out the face's states in the gap.", "The cut breaks 12.5 Sc–O (2.11 to 2.25 Å) and 3.1 Ba–O (2.68 Å) bonds per nm², besides 3.1 Ba–O (3.38 Å) contacts, for the two new faces together.", "The slab is bare and stoichiometric. A learned potential (PET-OMat) chose its cut and starting positions, from which r²SCAN relaxed it, with its middle held. A reconstruction may have been missed.", "The remaining notes are on the crystal's structure and ground state.", "The gap in r²SCAN is typically 20 to 30% too narrow, by our tests."], "structure": {"cell": {"a": 5.311, "b": 19.442, "c": 6.601, "beta": 107.36}, "sites": [["Ba", "2e", 0.2332, 0.25, 0.3081], ["Sc", "4f", 0.3062, 0.0372, 0.6131], ["Sc", "4f", 0.3615, 0.6597, 0.0348], ["Si", "2e", 0.0568, 0.25, 0.7724], ["Si", "4f", 0.1976, 0.063, 0.0885], ["Si", "4f", 0.2343, 0.6319, 0.5065], ["O", "2a", 0, 0, 0], ["O", "2e", 0.3616, 0.25, 0.9154], ["O", "2e", 0.8431, 0.25, 0.9033], ["O", "4f", 0.0145, 0.1833, 0.616], ["O", "4f", 0.0251, 0.1303, 0.0968], ["O", "4f", 0.0898, 0.5596, 0.5221], ["O", "4f", 0.3743, 0.0746, 0.9253], ["O", "4f", 0.3768, 0.6687, 0.73], ["O", "4f", 0.386, 0.036, 0.3191], ["O", "4f", 0.4296, 0.6274, 0.3568]], "relaxed_in": "r²SCAN", "starting_structure": "a guess, made by putting other elements into another crystal's structure, and relaxing or resizing it with learned potentials", "slab": {"atoms": 216, "thickness_A": 20.3, "surface_cell": {"a": 6.6, "b": 19.44, "gamma": 90.0}}}, "values": {"surface_energy_J_per_m2": 1.07, "ionisation_energy_eV": 7.31, "electron_affinity_eV": 2.31, "ionisation_energy_hse06_eV": 8.09, "electron_affinity_hse06_eV": 1.64, "gap_at_face_eV": 4.06, "filled_surface_states_above_valence_top_eV": 0.76, "empty_surface_states_below_conduction_bottom_eV": 0.18, "tensile_surface_stress_averaged_over_directions_N_per_m": 2.0, "outer_atoms_move_out_from_slab_middle_A": {"O": 0.01}}, "ground_state": {"method": "r²SCAN", "program": "dft", "energy_above_hull_meV_per_atom": 0, "magnetic_order": "none"}, "run_times": {"this_property": ["The learned potential PET-OMat, first guess at the structure, which DFT may not use (54 atoms): 12 s on 4 vCPUs (Intel Xeon).", "The learned potential PET-OMat, screening and relaxations of candidate slabs, 5 runs: from 9 s (at most 128 atoms) to 21 min (at most 200 atoms, 8 faces) on 16 vCPUs, summing to 45 min.", "r²SCAN relaxation in a fixed cell, 6 runs (cell with vacuum): from 45 s (108 atoms, 4 k-points, 6 steps) to 4.1 min (162 atoms, 3 k-points, 7 steps) on 16 vCPUs, summing to 10 min.", "r²SCAN single point, 15 runs: from 17 s (108 atoms, 18 k-points) to 12 min (216 atoms, 8 k-points, cell with vacuum) on 16 vCPUs, summing to 34 min.", "r²SCAN single point (216 atoms, 54 k-points, cell with vacuum): 20 min on 32 vCPUs (Intel Xeon).", "r²SCAN single point with band energies, 4 runs: from 12 s (54 atoms, 12 k-points, bands at 1 k-point) to 8.4 min (216 atoms, 8 k-points, bands at 10 k-points, cell with vacuum) on 16 vCPUs (Intel Xeon), summing to 20 min.", "r²SCAN single point with band energies (54 atoms, 10 k-points, bands at 1 k-point): 25 s on 4 vCPUs (Intel Xeon).", "HSE06 single point with band energies (54 atoms, 10 k-points, bands at 4 k-points): 31 s on 32 vCPUs (AMD EPYC).", "HSE06 single point, 3 runs (cell with vacuum): from 5.6 min (108 atoms, 4 k-points) to 8.8 min (108 atoms, 3 k-points) on 16 vCPUs (Intel Xeon), summing to 20 min.", "Together these used 46 vCPU-hours.", "These runs were for 4 cuts of its faces together."]}}